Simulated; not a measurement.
{"formula": "BaGaAlO4", "space_group": "C2", "property": "second-order optical susceptibility", "method": {"name": "r²SCAN perturbation theory to third order, for the electrons at low frequency with the ions held", "program": "The DFT code, with our own scripts for the figures over directions", "known_error": "In our tests on 17 crystals with gaps over 1.5 eV in r²SCAN, a main entry was typically 15% from the one measured with infrared light and at worst 3 times it, in NaNO₂, and small entries were far rougher."}, "notes": ["The response has local fields but no excitons, and keeps r²SCAN's own gap, which is about 4.3 eV on its k-mesh, though a mesh can miss the band edges.", "d is half of χ⁽²⁾, in Voigt's notation with x along a, y along b and z normal to both. Symmetry, and Kleinman's at low frequency, gives the entries that aren't listed, and all change sign in the inverted crystal.", "A powder's d is Kurtz and Perry's root mean square over orientations, which ignores phase matching. The largest d is a size, without its sign.", "Miller's ratio is the powder's d over the cube of the mean linear susceptibility.", "The remaining notes are on the crystal's structure and ground state.", "The gap in r²SCAN is typically 20 to 30% too narrow, by our tests."], "values": {"powder_d_pm_per_V": 0.82, "largest_d_with_pump_and_harmonic_polarised_alike_pm_per_V": 1.32, "light_polarised_for_that_d": "at θ = 35° from z and φ = 108° from x", "d_pm_per_V": {"d23": 1.14, "d22": -0.53, "d16": -0.45, "d14": -0.36}, "refractive_indices_for_light_polarised": {"at θ = 37° from z and φ = 180° from x": 1.722, "along b": 1.744, "at θ = 53° from z and φ = 0° from x": 1.755}, "miller_ratio_pm_per_V": 0.098}, "structure": {"cell": {"a": 9.173, "b": 5.259, "c": 8.917, "beta": 91.87}, "sites": [["Ba", "4c", 0.008, 0, 0.24], ["Ga", "4c", 0.1656, 0.47, 0.5551], ["Al", "4c", 0.1669, 0.522, 0.9451], ["O", "2a", 0, 0.6476, 0], ["O", "2b", 0, 0.2884, 0.5], ["O", "4c", 0.1657, 0.5815, 0.7507], ["O", "4c", 0.1797, 0.7475, 0.435], ["O", "4c", 0.1829, 0.194, 0.9803]], "relaxed_in": "r²SCAN", "starting_structure": "a calculated one from the Alexandria database"}, "ground_state": {"method": "r²SCAN", "program": "dft", "energy_above_hull_meV_per_atom": 14, "magnetic_order": "none"}, "run_times": {"this_property": ["r²SCAN DFPT Raman tensors and χ⁽²⁾ with their ground state (14 atoms, 18 k-points, 75-point k-mesh for the density and further k-points of its own for the field's response): 64 s on 16 vCPUs (AMD EPYC)."]}}